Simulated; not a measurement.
{"formula": "C28H20CuN6O8S2", "space_group": "P-1", "property": "magnetic ground state among collinear orders", "method": {"name": "r²SCAN+rVV10", "program": "dft", "known_error": "On insulators without a U in our tests, it told rightly whether a magnet has a net moment or is an antiferromagnet in 124 of 135, missed measured ordered moments by 0.4 μB on average, and gave an order to 9 of 22 that really have none. Its competing phases and elements may have used any of our builds. Put on one zero, their energies agreed within 0.13 meV per atom in nine of ten, but about one magnetic run in fifty ended in another state."}, "notes": ["The moments are spins alone, and a site's is that within a sphere whose radius is about 0.4 of its atom's shortest bond.", "A label such as O1 counts that element's sites, in the structure's order.", "Without a U, the gap in r²SCAN+rVV10 of a compound with moments on an open d shell can be several times too narrow."], "caution": "Some of these results are doubtful; see the notes after them.", "values": {"magnetic_order": "ferromagnetic", "kind_of_order_is_decided_in_this_method": false, "net_moment_μB_per_formula_unit": 1.0, "magnetisation_T": 0.017, "site_moments_μB": {"Cu": 0.65, "O1": 0.07, "N1": 0.04}}, "structure": {"cell": {"a": 7.233, "b": 9.105, "c": 11.326, "alpha": 89.1, "beta": 74.47, "gamma": 76.21}, "sites": [["Cu", "1a", 0, 0, 0], ["C", "2i", 0.0554, 0.7677, 0.5682], ["C", "2i", 0.0484, 0.6936, 0.8902], ["C", "2i", 0.0448, 0.4623, 0.7862], ["C", "2i", 0.0504, 0.4148, 0.1314], ["C", "2i", 0.0683, 0.8502, 0.3277], ["C", "2i", 0.0776, 0.895, 0.1989], ["C", "2i", 0.1133, 0.1236, 0.5842], ["C", "2i", 0.1151, 0.1663, 0.466], ["C", "2i", 0.235, 0.7396, 0.4786], ["C", "2i", 0.2414, 0.78, 0.359], ["C", "2i", 0.2433, 0.4466, 0.725], ["C", "2i", 0.2478, 0.6761, 0.8292], ["C", "2i", 0.2523, 0.2061, 0.9837], ["C", "2i", 0.3435, 0.5524, 0.7471], ["O", "2i", 0.0804, 0.0233, 0.8197], ["O", "2i", 0.2343, 0.8503, 0.1155], ["O", "2i", 0.3046, 0.1294, 0.2645], ["O", "2i", 0.4555, 0.1215, 0.4068], ["N", "2i", 0.07, 0.1893, 0.0275], ["N", "2i", 0.3051, 0.1373, 0.3726], ["N", "2i", 0.3948, 0.1127, 0.9007], ["H", "2i", 0.0343, 0.6188, 0.2301], ["H", "2i", 0.0469, 0.7398, 0.6623], ["H", "2i", 0.2484, 0.0684, 0.607], ["H", "2i", 0.319, 0.3509, 0.66], ["H", "2i", 0.3262, 0.7577, 0.8459], ["H", "2i", 0.3694, 0.6879, 0.5036], ["H", "2i", 0.3809, 0.7584, 0.2884], ["H", "2i", 0.3633, 0.0272, 0.8604], ["H", "2i", 0.4988, 0.5383, 0.6997], ["H", "2i", 0.4615, 0.8808, 0.1146], ["S", "2i", 0.2951, 0.3678, 0.0424]], "relaxed_in": "r²SCAN+rVV10", "starting_structure": "a measured one from the Crystallography Open Database"}, "ground_state": {"method": "r²SCAN+rVV10", "program": "dft", "energy_above_hull_meV_per_atom": 314}, "notes_on_the_results": {"notes": ["Its volume ends 5% smaller than in the measured structure from which it began. The calculation leaves out thermal and zero-point expansion.", "The magnetic order is undecided, since the lowest states are too close to rank with confidence. One of them has opposed spins and no net moment, and the values are for another. The spins lie 7.2 Å or more apart and hardly couple, so they would be paramagnetic at all but the lowest temperatures.", "This is the lowest state found from nine collinear starts. With the full k-points, and relaxed only where that promised a gain, the best other state, in which the share of Cu–Cu pairs that are opposed is all at 7.23 Å, none at 9.11 Å and none at 11.33 Å, lies within 0.1 meV per Cu of it."]}}